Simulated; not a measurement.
{"reaction": "[Mg(H₂O)₆]²⁺ + Cl⁻ ⇌ [MgCl(H₂O)₅]⁺ + H₂O", "what": "Binding of Cl⁻, to give Mg(II) with 1 × chloride, at a net charge of +1", "ligand": {"name": "chloride", "as_a_neutral_molecule": "HCl", "SMILES_without_its_movable_protons,_and_with_its_donors_numbered": "[Cl-:1]"}, "about": "An equilibrium in water at 25 °C and infinite dilution, of the sort that decides what wet etches, cleans and polishes dissolve and keep in solution. A complex here has one central atom, and is given in its lowest form found, with whatever number of bound waters that has. Ions and ligands are crossed to fill series, so many of these species would really precipitate, polymerise or react further, or form too slowly to be seen, and none of that is considered.", "series": ["Binding of Cl⁻, to give M(II) with 1 × chloride, at a net charge of +1", "Binding of L, with a charge of −1, to give Mg(II) with 1 × L, at a net charge of +1", "Binding of Cl⁻, to give Mg(II) with n × chloride, at a net charge of +2 − n"], "method": {"solvent": "There are two models of the water, both inside a continuum. The fuller one gives each solute 12 explicit outer waters, beyond any that are bound to its centre. The other has no outer waters. The continuum has no hydrogen bonds, and hydrates small or highly charged ions too weakly, so without outer waters a reaction that neutralises charge is often too favourable by many powers of ten.", "structures": "The learned potential OrbMol-v2, with a cheap continuum and corrections from DFT, searched the number of bound waters, the donors, the protons' places, the shape and the conformation. The lowest forms were then relaxed in B3LYP-D4 by PySCF, in C-PCM water with SMD's radii, with def2-SVP on H to F, def2-TZVP on heavier atoms (less the main groups' f functions), and diffuse functions on N, chalcogens and halogens. They were ranked by their free energy in ωB97M-V, the main method, less 8 kJ/mol for each bound water, which is our estimate of its gain from outer waters. The lowest was given outer waters, as were any close second and any likely form with one or two more bound waters, which may last only among outer ones. The lowest of those was then taken, by that method and the potential's vibrations, or by DFT's own where those were in doubt. It's used in every method. The model with no outer waters uses the form from which that cluster was begun, which needn't be its own lowest. Except under its clusters, a species is described below as it is with no outer waters.", "outer_waters": "The learned potential searched about 250 arrangements of the outer waters on that form, and B3LYP-D4 relaxed the whole of the likeliest cluster in which the solute keeps its protons and ligands. Its vibrations are from one-sided differences of DFT's forces, less the potential's estimate of their anharmonic error. A solute X has the chemical potential of X(H₂O)₁₂, less that of (H₂O)₁₂ at a twelfth of the liquid's concentration. One minimum so stands for the liquid's many arrangements. Bound waters may come off as it relaxes, which leaves more than 12 outer ones, and those further ones are subtracted at water's own chemical potential. The solute's conformation isn't searched again among the waters, so it may keep an inner hydrogen bond that they would really open. A free ligand, or an ion with only water's ligands, usually has the mean of two or three independent searches. Any CCSD(T) value with outer waters is ωB97M-V's, plus what CCSD(T) changes in the reaction without them, in which each proton is for this counted as H₃O⁺ less H₂O. There is none if a species has another form among the waters.", "free_energies": "All methods share the terms for nuclear motion: a rigid rotor with B3LYP-D4's unscaled harmonic vibrations, from differences of its forces, with Grimme's free-rotor entropy for modes under about 100 cm⁻¹. Small imaginary wavenumbers, which waters' nearly free turns often give, count as real. The terms include the spin's multiplicity and the symmetry number, which for a complex and its clusters is that of its donors on the nearest ideal polyhedron, halved if it's chiral and its ligand isn't. A linear complex has the whole molecule's, if that is larger. Other forms, conformers and orbital degeneracy aren't counted. Solutes are at 1 mol/L, and water is the pure liquid.", "energies": "Final energies are single points by PySCF, in the def2-TZVPD basis with density fitting, in SMD's continuum of water at 25 °C, with SMD18's radii for Br and I and at least 2 Å for each metal. Elements past Kr have def2's scalar-relativistic core potentials, and there is no other relativity, no spin–orbit coupling and no counterpoise correction. The second continuum is C-PCM, with 1.2 times the van der Waals radii (1.32 Å for H, and at least 2.4 Å for metals) and no surface tensions. The values in a vacuum are on the same structures. There most ions with two or more negative charges don't bind their last electrons, which only the basis holds in.", "water": "With outer waters, a water molecule's chemical potential is the step from (H₂O)₁₂ to (H₂O)₁₃, by the means of about 16 searches of each. Without them, it's that of one molecule in the continuum, at 55.34 mol/L.", "properties": "Charges, spins and Wiberg's bond orders are of ωB97M-V's orbitals in SMD, in intrinsic atomic orbitals that are built on the free atoms' Hartree–Fock orbitals. The frontier levels are that calculation's too, where the lowest empty one is often a diffuse state, and the dipole is about the centre of mass.", "tests": "Of 464 species that were searched again with twice the starts, 13 came out over 14 kJ/mol lower with outer waters, which is 2.5 powers of ten in a constant, and 13 as much higher. The largest fall was 25 kJ/mol. Of 925 searches of outer waters on ions that had several, 1 ended over 25 kJ/mol above their middle one, or the lower of two. Such a stray is left out, but wouldn't be noticed in a complex with a ligand, which nearly always has only one. In 189 reactions with no outer waters, ωB97M-V/def2-QZVPPD was 2.9 kJ/mol from the main method on average (4.2% of their free energies' mean size). In 189 reactions with no outer waters, ωB97M-V by Psi4 was 0.9 kJ/mol from the main method on average (1.3% of their free energies' mean size).", "runs": "The runs below include those on rival forms, whose warnings needn't apply to the forms that are used."}, "results": [{"model": "with 12 outer waters", "equation": "[Mg(H₂O)₆]²⁺ + Cl⁻ ⇌ [MgCl(H₂O)₅]⁺ + H₂O", "known_error": "Against 553 binding constants that were measured, or follow from measured constants, ωB97M-V's values with 12 outer waters were 2.5 powers of ten off on average (50% of their mean size), with a mean error of +1.8. The other methods' average misses were: PBE0-D3(BJ) 3.3, r²SCAN-D4 2.9, CCSD(T) 2.5 (on 131). Between like-charged cases that differ only in the ion or the ligand, the 2741 changes were off by 67% of their measured mean size, and 92% of the 1754 of a power of ten or more had the right sign. Within one oxidation state, the 2708 changes were off by 67% of their measured mean size, and 92% of the 1736 of a power of ten or more had the right sign. The check of ωB97M-V, whose marks were 2 powers of ten, 50% and 85%, was missed. For the 270 with a ligand that we class, like this one, as binding by one donor, the mean error was +0.3, with a standard deviation of 1.9. For the 137 with this case's charges, the mean error was +1.3, with a standard deviation of 2.0. For the 8 with this ion, the mean error was +4.2, with a standard deviation of 4.9. For the 39 with this ligand, the mean error was −1.0, with a standard deviation of 2.0.", "scatter": "Independent searches of one solute's outer waters scatter by about 6 kJ/mol, which here is a standard deviation of about 1.3 in the value.", "log₁₀ K of binding": {"ωB97M-V": -1.8, "PBE0-D3(BJ)": -2.2, "r²SCAN-D4": -2.7}, "agreement": "The 3 methods agree in sign, and span 0.9, or 50% of ωB97M-V's value. They share the structures and the model of the water, whose errors aren't in that spread."}, {"model": "with no outer waters", "equation": "[Mg(H₂O)₆]²⁺ + Cl⁻ ⇌ [MgCl(H₂O)₅]⁺ + H₂O", "known_error": "Against 553 binding constants that were measured, or follow from measured constants, ωB97M-V's values with no outer waters were 9.3 powers of ten off on average (185% of their mean size), with a mean error of +9.3. The other methods' average misses were: PBE0-D3(BJ) 10.0, r²SCAN-D4 10.1, LC-ωPBE-D3(BJ) 10.4, CCSD(T) 9.1 (on 188). Between like-charged cases that differ only in the ion or the ligand, the 2741 changes were off by 121% of their measured mean size, and 93% of the 1754 of a power of ten or more had the right sign. Within one oxidation state, the 2708 changes were off by 120% of their measured mean size, and 93% of the 1736 of a power of ten or more had the right sign. The check of ωB97M-V, whose marks were 2 powers of ten, 50% and 85%, was missed. For the 270 with a ligand that we class, like this one, as binding by one donor, the mean error was +6.9, with a standard deviation of 5.1. For the 137 with this case's charges, the mean error was +7.7, with a standard deviation of 4.2. For the 8 with this ion, the mean error was +10.5, with a standard deviation of 6.7. For the 39 with this ligand, the mean error was +8.3, with a standard deviation of 4.2.", "log₁₀ K of binding": {"ωB97M-V": 4.7, "PBE0-D3(BJ)": 5.0, "r²SCAN-D4": 4.9, "LC-ωPBE-D3(BJ)": 5.3}, "agreement": "The 4 methods agree in sign, and span 0.6, or 13% of ωB97M-V's value. They share the structures and the model of the water, whose errors aren't in that spread.", "in_another_continuum": {"ωB97M-V in C-PCM": 3.9}}], "free_energy's_parts_kJ_per_mol": {"ωB97M-V energy in a vacuum": -764.2, "ωB97M-V SMD solvation": 742.1, "B3LYP-D4 nuclear motion, with spin and symmetry": -4.9, "total with no outer waters": -26.9, "ωB97M-V change to the model with outer waters": 37.2, "total with 12 outer waters": 10.2}, "species": [{"species": "[Mg(H₂O)₆]²⁺", "spin": "singlet", "coordination_number": 6, "shape": "octahedral", "bonds_to_the_centre": [{"donor": "H₂O", "B3LYP-D4_lengths_Å": [2.085, 2.085, 2.086, 2.086, 2.086, 2.086], "ωB97M-V_bond_orders": [0.09, 0.09, 0.09, 0.09, 0.09, 0.09]}], "ωB97M-V_charges_e": {"Mg": 1.67, "H₂O, on average": 0.06}, "most_positive_proton": {"on": "O", "ωB97M-V_charge_e": 0.436, "B3LYP-D4_bond_length_Å": 0.97}, "ωB97M-V_levels_eV": {"highest filled": -12.231, "lowest empty": 0.372}, "ωB97M-V_dipole_D": 0.16, "ωB97M-V_SMD_solvation_energy_kJ_per_mol": -878.1, "B3LYP-D4_zero_point_energy_kJ_per_mol": 380.1, "B3LYP-D4_symmetric_stretch_of_the_bonds_to_the_centre_cm⁻¹": 332, "symmetry_number": 24, "searched": {"relaxations by the learned potential": 264, "constitutions ranked by DFT": 9, "forms that DFT began to relax": 6}, "other_forms": [{"form": "[Mg(H₂O)₅]²⁺", "spin": "singlet", "shape": "trigonal bipyramidal", "donors": {"H₂O": 5}, "free_energy_above_it_with_no_outer_waters_kJ_per_mol": {"ωB97M-V": 18.7, "PBE0-D3(BJ)": 16.6, "r²SCAN-D4": 20.1, "LC-ωPBE-D3(BJ)": 15.7}}], "its_clusters_with_outer_waters": [{"hydrogen_bonds_given_to_the_outer_waters": 10, "hydrogen_bonds_taken_from_them": 3, "ωB97M-V_charge_on_them_e": 0.54, "B3LYP-D4_bonds_to_the_centre_Å": {"H₂O": [2.044, 2.091, 2.097, 2.108, 2.116, 2.134]}, "ωB97M-V_chemical_potential_less_that_with_no_outer_waters_kJ_per_mol": -10.9}, {"hydrogen_bonds_given_to_the_outer_waters": 11, "hydrogen_bonds_taken_from_them": 4, "ωB97M-V_charge_on_them_e": 0.52, "B3LYP-D4_bonds_to_the_centre_Å": {"H₂O": [2.077, 2.101, 2.101, 2.102, 2.118, 2.119]}, "ωB97M-V_chemical_potential_less_that_with_no_outer_waters_kJ_per_mol": -5.4}, {"hydrogen_bonds_given_to_the_outer_waters": 11, "hydrogen_bonds_taken_from_them": 4, "ωB97M-V_charge_on_them_e": 0.55, "B3LYP-D4_bonds_to_the_centre_Å": {"H₂O": [2.08, 2.086, 2.103, 2.107, 2.119, 2.124]}, "ωB97M-V_chemical_potential_less_that_with_no_outer_waters_kJ_per_mol": -5.2}]}, {"species": "Cl⁻", "spin": "singlet", "ωB97M-V_most_negative_donor's_charge_e": -1.0, "ωB97M-V_levels_eV": {"highest filled": -8.9, "lowest empty": 2.17}, "ωB97M-V_dipole_D": 0.0, "ωB97M-V_SMD_solvation_energy_kJ_per_mol": -269.7, "B3LYP-D4_zero_point_energy_kJ_per_mol": 0.0, "symmetry_number": 1, "its_clusters_with_outer_waters": [{"hydrogen_bonds_given_to_the_outer_waters": 0, "hydrogen_bonds_taken_from_them": 4, "ωB97M-V_charge_on_them_e": -0.25, "ωB97M-V_chemical_potential_less_that_with_no_outer_waters_kJ_per_mol": -32.2}, {"hydrogen_bonds_given_to_the_outer_waters": 0, "hydrogen_bonds_taken_from_them": 4, "ωB97M-V_charge_on_them_e": -0.27, "ωB97M-V_chemical_potential_less_that_with_no_outer_waters_kJ_per_mol": -30.5}, {"hydrogen_bonds_given_to_the_outer_waters": 0, "hydrogen_bonds_taken_from_them": 4, "ωB97M-V_charge_on_them_e": -0.26, "ωB97M-V_chemical_potential_less_that_with_no_outer_waters_kJ_per_mol": -31.9}]}, {"species": "[MgCl(H₂O)₅]⁺", "spin": "singlet", "coordination_number": 6, "shape": "octahedral", "opposite_each_other": ["Cl and H₂O", "H₂O and H₂O", "H₂O and H₂O"], "bonds_to_the_centre": [{"donor": "Cl", "B3LYP-D4_lengths_Å": [2.43], "ωB97M-V_bond_orders": [0.17]}, {"donor": "H₂O", "B3LYP-D4_lengths_Å": [2.101, 2.101, 2.103, 2.107, 2.115], "ωB97M-V_bond_orders": [0.09, 0.09, 0.09, 0.08, 0.09]}], "ωB97M-V_charges_e": {"Mg": 1.63, "Cl": -0.87, "H₂O, on average": 0.05}, "most_positive_proton": {"on": "O", "ωB97M-V_charge_e": 0.433, "B3LYP-D4_bond_length_Å": 0.971}, "ωB97M-V_levels_eV": {"highest filled": -9.872, "lowest empty": 0.408}, "ωB97M-V_dipole_D": 14.96, "ωB97M-V_SMD_solvation_energy_kJ_per_mol": -374.9, "B3LYP-D4_zero_point_energy_kJ_per_mol": 319.7, "symmetry_number": 4, "searched": {"relaxations by the learned potential": 264, "constitutions ranked by DFT": 9, "forms that DFT began to relax": 6}, "other_forms": [{"form": "[MgCl(H₂O)₄]⁺", "spin": "singlet", "shape": "trigonal bipyramidal", "donors": {"Cl": 1, "H₂O": 4}, "free_energy_above_it_with_no_outer_waters_kJ_per_mol": {"ωB97M-V": 13.9, "PBE0-D3(BJ)": 11.3, "r²SCAN-D4": 15.0, "LC-ωPBE-D3(BJ)": 10.6}}], "B3LYP-D4_harmonic_wavenumbers_cm⁻¹": "57 73 88 93 102 109 111 124 130 142 152 157 163 172 213 245 253 295 303 305 316 329 362 386 397 485 496 501 508 536 1572 1573 1574 1578 1580 3753 3758 3759 3764 3766 3828 3832 3834 3838 3841", "B3LYP-D4_atoms_Å": "Mg 0.000 0.000 0.000; Cl -1.900 -0.678 1.354; O -0.171 1.982 0.682; O 0.127 -1.901 -0.886; O 1.763 0.510 -1.035; O 1.326 -0.490 1.573; O -1.082 0.594 -1.700; H -0.722 2.127 1.467; H 0.635 2.503 0.829; H 0.990 -2.240 -1.171; H -0.307 -2.637 -0.427; H 2.542 0.819 -0.547; H 1.692 1.091 -1.809; H 2.092 -1.058 1.392; H 0.892 -0.881 2.348; H -0.960 0.122 -2.539; H -1.145 1.534 -1.932", "its_clusters_with_outer_waters": [{"hydrogen_bonds_given_to_the_outer_waters": 8, "hydrogen_bonds_taken_from_them": 3, "ωB97M-V_charge_on_them_e": 0.38, "B3LYP-D4_bonds_to_the_centre_Å": {"Cl": [2.549], "H₂O": [2.067, 2.07, 2.084, 2.102, 2.137]}, "ωB97M-V_chemical_potential_less_that_with_no_outer_waters_kJ_per_mol": -10.6}], "the_first_cluster's_B3LYP-D4_atoms_Å": "Mg 0.000 0.000 0.000; Cl -1.860 -1.265 1.199; O -0.558 1.808 0.916; O 0.544 -1.709 -1.028; O 1.631 0.994 -0.797; O 1.247 -0.468 1.672; O -1.199 0.537 -1.617; H -1.407 1.841 1.417; H 0.140 2.148 1.515; H 1.475 -1.753 -1.348; H 0.358 -2.622 -0.706; H 2.551 0.845 -0.472; H 1.731 1.116 -1.768; H 2.081 -0.980 1.488; H 0.772 -0.964 2.358; H -0.854 0.298 -2.521; H -1.471 1.465 -1.672; O -0.152 -0.101 -4.018; H 0.750 0.286 -3.916; H -0.013 -1.059 -4.064; O 2.220 1.163 -3.488; H 3.107 0.736 -3.368; H 2.388 2.025 -3.897; O 4.507 -0.121 -2.782; H 5.225 -0.347 -3.392; H 4.115 -0.981 -2.486; O -3.028 1.519 2.087; H -3.080 1.620 3.050; H -2.883 0.558 1.941; O 0.134 -4.355 -0.360; H -0.856 -4.347 -0.378; H 0.376 -4.598 0.547; O 4.209 3.022 1.303; H 3.341 2.784 1.709; H 4.035 3.825 0.789; O -2.547 -3.907 -0.422; H -2.470 -3.076 0.099; H -3.131 -4.478 0.100; O 4.270 0.688 -0.093; H 4.623 0.651 -1.004; H 4.419 1.585 0.290; O 1.803 2.167 2.404; H 1.743 1.190 2.291; H 1.743 2.321 3.359; O 2.143 -4.698 -2.258; H 2.645 -5.503 -2.063; H 1.405 -4.688 -1.607; O 3.176 -2.219 -1.691; H 2.949 -3.152 -1.923; H 3.413 -2.223 -0.737; O 3.573 -1.639 0.997; H 3.985 -0.784 0.709; H 4.164 -2.021 1.663"}], "run_times": ["a search by a learned potential (OrbMol-v2, with a cheap continuum), with single points by B3LYP-D4 in C-PCM water in PySCF, 3 runs (3 to 22 atoms): 18 to 225 s each on 8 vCPUs (AMD EPYC).", "relaxation of the likeliest forms by B3LYP-D4 in C-PCM water, in PySCF, 3 runs (16 to 19 atoms): 117 to 394 s each on 8 vCPUs (AMD EPYC).", "a search by a learned potential (OrbMol-v2, with a cheap continuum), with single points and forces by B3LYP-D4 in C-PCM water in PySCF, 2 runs (20 to 22 atoms): 144 to 167 s each on 8 vCPUs (AMD EPYC, Intel Xeon).", "relaxation of the likeliest forms by B3LYP-D4 in C-PCM water, in PySCF (3 atoms): 17 s on 4 vCPUs (AMD EPYC).", "vibrations by B3LYP-D4 in C-PCM water, in PySCF (3 atoms): 5 s on 4 vCPUs (AMD EPYC).", "def2-TZVPD single points in PySCF, in four functionals in SMD water, and in ωB97M-V also in C-PCM and a vacuum, 8 runs (1 to 19 atoms): 9 to 306 s each on 4 vCPUs (AMD EPYC, Intel Xeon).", "vibrations by B3LYP-D4 in C-PCM water, in PySCF, 4 runs (14 to 19 atoms): 150 to 215 s each on 16 vCPUs (AMD EPYC, Intel Xeon).", "a search of outer waters by a learned potential (OrbMol-v2, with a cheap continuum), 7 runs (37 to 55 atoms): 419 to 1,400 s each on 32 vCPUs (AMD EPYC, Intel Xeon).", "relaxation with outer waters by B3LYP-D4 in C-PCM water, in PySCF, 7 runs (37 to 55 atoms): 310 to 744 s each on 16 vCPUs (AMD EPYC, Intel Xeon).", "vibrations with outer waters by B3LYP-D4 in C-PCM water, in PySCF, 11 runs (37 to 55 atoms): 642 to 2,068 s each on 32 vCPUs (AMD EPYC, Intel Xeon).", "def2-TZVPD single points in PySCF, in three functionals in SMD water, 4 runs (53 to 55 atoms): 678 to 1,024 s each on 16 vCPUs (AMD EPYC, Intel Xeon).", "single point by B3LYP-D4 in C-PCM water, in PySCF (1 atoms): 11 s on 4 vCPUs (AMD EPYC).", "def2-TZVPD single points in PySCF, in three functionals in SMD water, 3 runs (37 atoms): 535 to 639 s each on 8 vCPUs (AMD EPYC, Intel Xeon)."]}